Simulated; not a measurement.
{"formula": "Zr8O3N2", "space_group": "C2/m", "property": "band gap", "method": {"name": "HSE06, without phonons or spin–orbit coupling", "program": "dft", "known_error": "In our tests HSE06 closed several narrow gaps, of up to 0.3 eV, and an optical one of 0.75 eV. A zero can also be false where the real crystal has a lower symmetry."}, "notes": ["The calculation keeps the crystal's symmetry, so it could miss a gap that needs orbitals or charges to order, or atoms to pair."], "structure": {"cell": {"a": 10.509, "b": 6.49, "c": 5.663, "beta": 90.32}, "sites": [["Zr", "4i", 0.1308, 0, 0.3236], ["Zr", "4i", 0.3708, 0, 0.6709], ["Zr", "8j", 0.1284, 0.248, 0.8413], ["O", "2a", 0, 0, 0], ["O", "4h", 0, 0.245, 0.5], ["N", "4i", 0.2572, 0, 0.0035]], "relaxed_in": "r²SCAN", "starting_structure": "a calculated one from the Alexandria database"}, "values": {"band_gap_eV": 0.0}, "ground_state": {"method": "r²SCAN", "program": "dft", "energy_above_hull_meV_per_atom": 56, "band_gap_eV": 0.0, "magnetic_order": "none"}, "run_times": {"this_property": ["HSE06 single point with band energies (13 atoms, 90 k-points, bands at 14 k-points): 4.4 min on 16 vCPUs (AMD EPYC)."]}}